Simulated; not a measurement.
{"step": "Al(C2H5)2I* → Al(C2H5)I* + C2H5*", "face": "Al₃Ta(110)", "about": "Part of a network of reactions for the thermal atomic layer deposition of Al3Ta on itself. The slab was cut from the crystal at rev-vdW-DF2's lattice (a = 3.846, c = 8.550 Å), and is 8.1 Å thick, with its lowest 57% of atoms held and Al outermost. In rev-vdW-DF2 it had the lowest surface energy of 23 endings of 9 low-index faces that aren't polar, each in its smallest cell, at chemical potentials midway between those of the film's equilibria with its two neighbouring solids. In rev-vdW-DF2's tests of this slab with Cl, CO and an adatom, a finer k-mesh than the energies' moved an energy of adsorption by up to 0.01 eV (0.7%), a wider cell (where the site was the same) by 0.01 eV (0.6%), and more held layers by 0.04 eV (2.3%), where the percentages are of those energies' mean size.", "method": "Plane-wave PAW DFT in our DFT code. rev-vdW-DF2 made the structures and vibrations, from starts that learned potentials proposed, and r²SCAN+rVV10, optB88-vdW and RPBE are single points on those structures. optB88-vdW is close kin to rev-vdW-DF2, so their agreement shows little, and RPBE has no dispersion, so it binds large fragments too weakly. A star marks what is adsorbed. Each fragment is alone in its cell on a clean face, where a film that grows is crowded and rough. Energies are electronic, with no zero-point energy unless they say so. The slab is Al66Ta18, with its lowest 48 atoms held, in a cell of 1.40 nm² by 25 Å, with a dipole correction. Its k-mesh is 2×2 shifted for structures and 3×3 for energies, which are extrapolated from a Gaussian smearing of 0.2 eV. Each energy had a search for lower electronic states. rev-vdW-DF2's also tested for a magnet, and the other methods have spin only where it found one. Wavenumbers are with the slab held still, so by the reduced mass the stretch of a bond to one of its atoms is too low, by up to about half where that atom is much the lighter. Reactants and products are each at their lowest found, and apart, from runs that aren't among those timed here. Free molecules and solids were relaxed in rev-vdW-DF2 too, in cells and meshes of their own, and each method has one cutoff for them and the slab. Atoms count as bonded within 1.22 times the sum of their covalent radii plus 0.1 Å, and hollows of different stacking aren't told apart.", "search": "The learned potential PET-MAD began 18 scans and 40 guesses with the bonds half made, and refined the lowest, which it also tried at 24 other places. Another learned potential climbed from 32 copies of the lowest tops. DFT tried 2 of the lowest paths, and a lower one may exist. Moves between sites and conformers are taken to be faster than the step. One calculator jumped between all these structures, which is the likely cause of any warning on its trajectory's energy.", "known_errors": ["Against 15 barriers of small molecules on Ru, Rh, Ir and NiAl, derived from measurements (three are those of functionals that match molecular beams, one of them RPBE), the mean absolute error was 0.41 eV (46% of the mean size) in rev-vdW-DF2, 0.50 (55%) in r²SCAN+rVV10, 0.35 (39%) in optB88-vdW and 0.16 (18%) in RPBE. On average rev-vdW-DF2 put the 7 from the gas 0.56 eV (77%) too low, the 5 splittings on the surface 0.29 eV (31%) too low and the 3 recombinations 0.28 eV (22%) too high. In rev-vdW-DF2, 29 differences between them of over 0.2 eV (0.87 on average) were 58% off, and 86% had the right sign. So rev-vdW-DF2 missed our pass mark (0.2 eV and 25%, with differences under 50% off and 85% right in sign). RPBE met it. Trends between faces are barely tested. No measured case had a halogen, a precursor or a large ligand, or was on Mo or a silicide.", "In all 26 whole reactions that were checked against tabulated enthalpies (of metal halides, carbonyls and RuO₄), all four methods put the way from the gaseous precursor to the film too far uphill, by a mean 1.6 to 1.9 eV a molecule (47% to 57% of the mean size). Their spread doesn't show this error, and how it's shared among the steps is unknown.", "A random 162 steps were searched again on PET-MAD alone, about three times as hard and from another seed. In rev-vdW-DF2 its top was over 0.1 eV lower (about 14% of a typical barrier) in 24, and that much higher in 11. Only 10 of the lower ones were converged saddles that lead to the products, and those were at most 0.5 eV lower.", "As a test of the program alone, VASP made r²SCAN+rVV10 single points on the same structures for 1099 steps of smaller fragments without spin. Its barriers differed from our DFT code's by a mean 0.004 eV (0.6% of their mean size), and by at most 0.03."], "outcome": "In DFT a rough band between a minimum of the reactants and one of the products showed no saddle above both, so the top is the highest minimum on it.", "top_above_the_reactants_eV": {"rev-vdW-DF2": 0.03, "r²SCAN+rVV10": 0.04, "optB88-vdW": 0.03, "RPBE": 0.08, "range": "0.05 eV, of values near zero (0.01 eV without RPBE)"}, "top_above_the_free_molecule_eV": {"rev-vdW-DF2": -1.76, "r²SCAN+rVV10": -1.9, "optB88-vdW": -1.74, "RPBE": -0.5, "range": "1.40 eV, 95% of their mean size (0.16 eV without RPBE)", "signs": "agree"}, "reaction_energy_eV": {"rev-vdW-DF2": 0.21, "r²SCAN+rVV10": 0.32, "optB88-vdW": 0.18, "RPBE": 0.0, "range": "0.32 eV, 180% of their mean size (0.14 eV without RPBE)", "signs": "too near zero to tell"}, "rates": {"about": "By transition-state theory, at kT/h over the highest in free energy of the top and the two sides, with no tunnelling, diffusion or count of equivalent paths. Where two fragments meet, a constant is per site, and is to be multiplied by both coverages. The adsorbate's atoms vibrate harmonically on a rigid slab, with imaginary modes and those under 50 cm⁻¹ raised to that, which understates the entropy of what is loosely bound.", "°C": [200, 300, 400], "forward": {"rev-vdW-DF2_zero_point_change_to_the_top_eV": 0.0, "rev-vdW-DF2_prefactor_over_the_top_at_300_°C_per_s": "1.6e+13", "log10_rate_constant_per_s": {"rev-vdW-DF2": [11.8, 12.2, 12.6], "r²SCAN+rVV10": [10.6, 11.3, 11.8], "optB88-vdW": [12.0, 12.5, 12.8], "RPBE": [12.3, 12.5, 12.7], "range": [1.7, 1.2, 1.0], "range_without_RPBE": [1.4, 1.2, 1.0]}}, "backward": {"rev-vdW-DF2_zero_point_change_to_the_top_eV": 0.01, "rev-vdW-DF2_prefactor_over_the_top_at_300_°C_per_s": "2.1e+12", "log10_rate_constant_per_s": {"rev-vdW-DF2": [13.0, 13.1, 13.1], "r²SCAN+rVV10": [13.0, 13.1, 13.1], "optB88-vdW": [13.0, 13.1, 13.1], "RPBE": [11.2, 11.5, 11.7], "range": [1.8, 1.6, 1.4], "range_without_RPBE": [0.0, 0.0, 0.0]}}, "from_the_gas": {"about": "Of an ideal gas that is trapped at every collision, and then either leaves or takes this step, on 15 sites a nm².", "collisions_per_site_and_s_at_10_Pa": [5500.0, 5000.0, 4600.0], "log10_chance_per_collision": {"rev-vdW-DF2": [0.0, 0.0, 0.0], "r²SCAN+rVV10": [0.0, 0.0, 0.0], "optB88-vdW": [0.0, 0.0, 0.0], "RPBE": [-0.5, -1.0, -1.5], "range": [0.5, 1.0, 1.5], "range_without_RPBE": [0.0, 0.0, 0.0]}}}, "in_rev-vdW-DF2": {"apart": {"Al(C2H5)2I*": "Al to 3 Al and 1 Ta; C to 1 Al; I to 1 Al", "Al(C2H5)I*": "Al to 4 Al and 1 Ta; I to 1 Al", "C2H5*": "C to 1 Al"}, "along_the_path": {"before": {"eV_against_the_top_on_the_structures_mesh": 0.0, "parting_Al1–C2_Å": 2.44, "bonded": "Al to 3 Al and 1 Ta; C to 1 Al; I to 1 Al"}, "top": {"eV_against_the_top_on_the_structures_mesh": 0.0, "parting_Al1–C2_Å": 2.44, "bonded": "Al to 3 Al and 1 Ta; C to 1 Al; I to 1 Al"}, "after": {"eV_against_the_top_on_the_structures_mesh": -0.01, "parting_Al1–C2_Å": 2.92, "bonded": "Al to 4 Al and 1 Ta; C to 1 Al; I to 1 Al"}}, "at_the_top": {"bonds_to_the_slab_Å": {"Al1–Al(s)": [2.72, 2.98, 3.02], "Al1–Ta(s)": [2.74], "C2–Al(s)": [2.12], "I16–Al(s)": [2.8]}, "own_bonds_Å": {"Al1–C2": 2.44, "C2–C5": 1.53, "Al1–C9": 2.0, "C9–C12": 1.53, "Al1–I16": 2.9}, "bader_charge_e": -0.92, "bader_charges_e": {"Al1": 1.33, "C2": -0.78, "C5": 0.02, "C9": -0.64, "C12": 0.02, "I16": -0.71}, "work_function_eV": {"clean": 4.01, "with_it": 4.06}, "d_band_centre_of_the_bonded_atoms_when_clean_eV": 0.47, "largest_move_of_a_slab_atom_Å": 0.24, "wavenumbers_cm-1": "24 41 61 83 87 92 99 113 119 138 160 185 202 215 256 280 376 504 549 588 864 901 931 935 979 996 1160 1166 1189 1212 1352 1359 1379 1390 1422 1429 1440 1446 2903 2907 2914 2923 2927 2946 2967 2977 2985 2986", "structure_Å": "Al1 0.00 0.00 1.51; C2 -1.16 1.98 2.35; H3 -1.17 1.11 3.03; H4 -2.21 2.33 2.44; C5 -0.20 3.04 2.89; H6 -0.33 4.00 2.36; H7 -0.35 3.23 3.96; H8 0.86 2.76 2.75; C9 1.25 -0.24 3.05; H10 0.74 0.12 3.96; H11 1.30 -1.34 3.18; C12 2.68 0.31 2.99; H13 2.70 1.41 2.97; H14 3.21 -0.04 2.08; H15 3.28 -0.01 3.85; I16 -1.91 -1.80 2.74; Ta(s) 0.14 -0.17 -1.22; Al(s) -1.27 2.03 0.23; Al(s) -1.25 -2.34 0.07; Al(s) 1.54 1.99 -0.08"}}, "notes": ["Another path has a saddle in rev-vdW-DF2, at +0.09 eV from this top.", "No barrier was sought between the gas and its adsorbed state.", "In rev-vdW-DF2, r²SCAN+rVV10, optB88-vdW the top lies below the reactants or the products, so the barrier is only the rise to the higher of those."], "run_times": ["a search for a fragment's poses with the learned potential PET-MAD (100 atoms): 975 s on 16 vCPUs (AMD EPYC).", "a search for a step's saddles with the learned potential PET-MAD (100 atoms): 1,643 s on 16 vCPUs (AMD EPYC).", "rev-vdW-DF2 search for a saddle and its ends in our DFT code, with the learned potential PET-MAD choosing the steps, 2 runs (100 atoms): 875 to 1,377 s each on 16 vCPUs (Intel Xeon).", "rev-vdW-DF2 relaxation of a slab in our DFT code (84 atoms): 35 s on 16 vCPUs (AMD EPYC).", "rev-vdW-DF2 single point on a slab in our DFT code, with a search for lower electronic states, 3 runs (84 to 100 atoms): 18 to 347 s each on 16 vCPUs (AMD EPYC, Intel Xeon).", "r²SCAN+rVV10 single point on a slab in our DFT code, with a search for lower electronic states, 2 runs (84 to 100 atoms): 126 to 293 s each on 16 vCPUs (AMD EPYC, Intel Xeon).", "optB88-vdW single point on a slab in our DFT code, with a search for lower electronic states, 2 runs (84 to 100 atoms): 29 to 56 s each on 16 vCPUs (AMD EPYC).", "RPBE single point on a slab in our DFT code, with a search for lower electronic states, 2 runs (84 to 100 atoms): 28 to 43 s each on 16 vCPUs (AMD EPYC).", "searches for saddles and their ends with a learned potential, and not DFT (100 atoms): 38 s on one shared H100.", "rev-vdW-DF2 force constants of an adsorbate by finite differences in our DFT code, 3 runs (100 atoms): 391 to 557 s each on 16 vCPUs (AMD EPYC)."]}